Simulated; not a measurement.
{"property": "adsorption energy", "adsorbate": "SiH(NMe2)3", "adsorbate_name": "tris(dimethylamino)silane", "adsorbate_formula": "C6H19N3Si", "surface": "amorphous SiO₂ with 4.1 OH per nm²", "series": ["Adsorption of the dimethylaminosilanes on amorphous SiO₂ with 4.1 OH per nm², changing the number of amino groups", "Adsorption of SiH(NMe2)3 on hydroxylated amorphous oxides, changing the oxide", "Adsorption of SiH(NMe2)3 on hydroxylated SiO₂, changing its form and face", "Adsorption of SiH(NMe2)3 on the metals, nitrides and oxides that meet in selective deposition, changing the surface", "Adsorption of SiH(NMe2)3 on amorphous SiO₂, changing how the surface is ended"], "definition": "The energy of the slab with one adsorbate, less those of the relaxed clean slab and the free adsorbate, so that a negative one means binding. It has no zero-point, thermal or spin–orbit term.", "method": "Plane-wave PAW DFT, with a dipole correction and Gaussian smearing of 0.01 eV, extrapolated to none. r²SCAN+rVV10 relaxed the slabs at a cutoff of 570 eV with the Γ point. rev-vdW-DF2, RPBE-D3, HSE06-D3 and ωB97M-V are self-consistent single points on those structures, at 510 eV (570 for ωB97M-V). D3 is the dftd3 library's, with zero damping for RPBE and Becke–Johnson damping for HSE06. The free adsorbate is in a box, at Γ, relaxed from a conformer that the learned potential OrbMol chose. The DFT code's cutoffs are the middle of a smooth edge, and its single points have its search for lower electronic states. The slab's runs have no spin, and that with the adsorbate was tested for a magnetic state.", "slab": "The slab was cut from a glass that the learned potential PET-MAD-S 1.6 quenched from the melt, and that r²SCAN+rVV10 relaxed to zero stress. Its lower part is held, and the cut bonds there are capped with H or OH. That potential chose which silanols to condense, and annealed the top, and r²SCAN+rVV10 then chose among several forms. Its cell has 60 O, 29 Si and 12 H, and one adsorbate on one side, which is 0.69 per nm².", "search": "The learned potential PET-MAD with D3 and another learned potential proposed poses from 240 starts and 48 further moves. DFT took a few steps in 10 trials, and went on to relax 3. The search was for the whole molecule, and didn't look for its reactions, whose products may lie much lower. Starts were put in contact, so a barrier may lie between the gas and a structure here.", "known_errors": "Against 14 measured energies of small molecules on hydroxylated silica, r²SCAN+rVV10 failed our check. It missed them by 0.51 eV on average (95% of their mean), mostly binding too strongly, and changes between like cases by 0.30 eV (326%). The other methods' errors in the energies were 83% in rev-vdW-DF2, 78% in RPBE-D3, 101% in HSE06-D3 and 93% in ωB97M-V. All but one of those cases set a powder against the best site of a small patch of glass, which has deep hollows and strained Si. They leave out additions across a Si–O bond, by a rule made after the first results. On quartz, the one crystal, r²SCAN+rVV10's error was 5%. None of those adsorbates had Si. In 76 adsorptions of molecules on silicon and, less often, its oxide and nitride, mostly weak ones, the mean differences from our values corrected to CCSD(T) were 8% (0.05 eV) for r²SCAN+rVV10, 10% for rev-vdW-DF2, 12% for ωB97M-V, 15% for RPBE-D3 and 17% for HSE06-D3. In 70 random cases, two searches that were at least as thorough as this one differed by over 0.05 eV in five (by up to 1.2 eV, or about 50%), and in a sixth only one of them found a minimum with the molecule whole. So a lower structure is missed in a few per cent or more. In 25 cases, 1.3 to 2 times the area moved the energy by 0.02 eV on average (1%), and 0.19 at most. In 27 cases on nine crystalline faces, a slab half as thick again moved it by 0.01 eV on average (1%) and 0.08 at most, but on rutile TiO₂(110) the thickness moved it by up to 0.3 eV (12%). ", "notes": ["This is one patch of 1.5 nm² of one glass, whose sites differ from each other and from other patches'. It has strained small rings, and hollows about 5 Å deep.", "The energies here count from a higher, metastable form."], "adsorption_energy_eV": {"r²SCAN+rVV10": -1.26, "rev-vdW-DF2": -1.2, "RPBE-D3": -1.24, "HSE06-D3": -1.34, "ωB97M-V": -1.24}, "agreement": "The 5 functionals agree on the sign. They span 0.14 eV, or 11% of r²SCAN+rVV10's value.", "log10_of_the_desorption_rate_per_s": {"about": "Only an estimate, which takes the binding energy for the barrier. Its prefactor of 1e16 per second is assumed, and could be off by two or three powers of ten. Each 0.1 eV of error in the energy is about another, and r²SCAN+rVV10 mostly binds too strongly, so the true rate is probably higher, and may lie outside the range. A reaction may come first.", "150 °C": {"r²SCAN+rVV10": 1, "range_over_the_functionals": [0, 2]}, "300 °C": {"r²SCAN+rVV10": 5, "range_over_the_functionals": [4, 5]}}, "in_r²SCAN+rVV10": {"geometry": {"about": "A bond here is a distance within 0.4 Å of the sum of two covalent radii, or 0.3 Å with H.", "binding": "No atom of it is within bonding distance of the surface. It accepts 2 hydrogen bonds.", "hydrogen_bonds_ang": [{"surface O–H···N": 1.69}, {"surface O–H···N": 1.76}], "height_of_its_lowest_C_over_the_outermost_O_ang": -0.76, "its_most_changed_bonds_free_and_adsorbed_ang": {"Si–N": [[1.713, 1.746], [1.716, 1.746], [1.718, 1.694]], "C–N": [[1.445, 1.465], [1.446, 1.463], [1.446, 1.463], [1.448, 1.464]], "Si–H": [[1.49, 1.48]]}, "largest_move_in_the_slab_but_for_H_ang": {"O": 0.28}, "shortest_distance_to_its_periodic_images_ang": 5.97}, "parts_of_the_energy_eV": {"straining_the_slab": 0.3, "straining_the_adsorbate": 0.18, "between_its_periodic_images_without_the_slab": -0.01, "joining_the_two_in_those_shapes": -1.73}, "rVV10's_term_within_the_whole_eV": -0.56, "bader_charges_e": {"net_on_the_adsorbate's_atoms": 0.16, "at_its_closest_bonds_before_and_after": {"surface H (which had bonds to 1 O)": [0.62, 0.63], "adsorbate N (which had bonds to 2 C and 1 Si)": [-1.54, -1.53]}}, "dipole_of_the_free_adsorbate_debye": 0.69, "shift_of_the_vacuum_level_on_adsorption_eV": -0.63, "other_relaxed_structures": [{"binding": "No atom of it is within bonding distance of the surface, and it has no ordinary hydrogen bond.", "energy_from_the_same_zero_eV": -0.83}], "structure": {"about": "In Å, from the slab's nearest atom, with z along the outward normal.", "cell_ang": [[12.048, 0.0, 0.0], [-0.184, 12.041, 0.0], [0.0, 0.0, 32.0]], "adsorbate": ["Si 2.00 -1.53 0.05", "H 1.55 -1.30 -1.34", "C -0.15 -1.31 1.89", "N 0.98 -0.69 1.19", "C 1.45 0.52 1.86", "H -0.49 -2.20 1.37", "H -0.98 -0.60 1.95", "H 0.12 -1.58 2.92", "H 1.79 0.31 2.88", "H 0.63 1.25 1.93", "H 2.27 0.97 1.31", "C 4.38 -1.00 1.34", "N 3.59 -0.94 0.12", "C 4.35 -0.48 -1.03", "H 3.78 -1.37 2.18", "H 4.76 -0.01 1.61", "H 5.24 -1.67 1.22", "H 4.71 0.54 -0.88", "H 3.72 -0.49 -1.92", "H 5.22 -1.13 -1.21", "C 1.93 -3.85 1.61", "N 1.75 -3.24 0.29", "C 2.41 -4.04 -0.74", "H 2.99 -4.03 1.82", "H 1.41 -4.81 1.65", "H 1.53 -3.21 2.40", "H 1.96 -5.03 -0.78", "H 2.29 -3.56 -1.71", "H 3.49 -4.15 -0.55"], "nearest_atoms_of_the_slab": ["H 0.00 0.00 0.00", "H 0.15 -3.70 -0.28", "O 2.23 -3.10 -4.20", "O 1.97 -0.42 -3.82", "O 3.24 -5.45 -3.19", "O -0.73 -4.10 -0.50", "O -0.74 0.37 -0.56", "O 2.74 -7.56 -1.54", "H 7.87 -1.29 -0.40", "O 7.59 -2.22 -0.27", "Si 2.28 -4.73 -4.29", "O 5.02 -6.37 -1.49", "H -2.49 -0.02 -0.52", "O 7.38 -2.25 -2.92", "Si 3.83 -6.79 -2.48", "O 6.47 -4.26 -1.46", "O 2.23 2.16 -2.70", "Si 7.65 -3.15 -1.57", "O 7.36 2.40 -1.08", "O 0.79 -5.26 -4.04", "O 0.42 2.76 -0.99", "Si 1.43 1.12 -3.68", "O -0.07 1.14 -3.06", "Si 1.57 -1.71 -4.77", "O -1.04 -3.19 -3.00", "Si -0.61 1.62 -1.58", "Si 6.40 -5.75 -2.04", "O 8.64 0.13 -0.80"]}}, "orbital_levels_from_the_vacuum_eV": {"about": "A thin slab's edges differ from a thick crystal's, and may be those of either face. An empty level within 1.2 eV of the vacuum is left out.", "r²SCAN+rVV10": {"clean_slab_over_the_whole_zone": {"highest_filled": -8.15, "lowest_empty": -1.94}, "free_adsorbate": {"highest_filled": -4.91}, "with_the_adsorbate_on_the_mesh": {"highest_filled": -5.25, "lowest_empty": -1.28, "shares_of_those_on_the_adsorbate": [0.97, 0.07]}}, "HSE06": {"clean_slab_over_the_whole_zone": {"highest_filled": -9.09, "lowest_empty": -1.75}, "free_adsorbate": {"highest_filled": -5.6}, "with_the_adsorbate_on_the_mesh": {"highest_filled": -5.92, "shares_of_those_on_the_adsorbate": [0.97]}}}, "runs_below": "They are those on the slab with its adsorbate, and any that ran out of memory. The references' had like inputs, and are left out with their warnings. The first steps were stopped after six on purpose, which the DFT code can call a failure.", "run_times": ["relaxations with a learned potential, and not DFT (130 atoms): 65 s on one shared H100.", "search for poses with the learned potential PET-MAD-S 1.6.0 and D3 (130 atoms): 2,249 s on 16 vCPUs (AMD EPYC).", "r²SCAN+rVV10 first steps from several poses in the DFT code, 3 runs (130 atoms): 254 to 613 s each on 8 vCPUs (AMD EPYC).", "r²SCAN+rVV10 relaxation, 3 runs (130 atoms): 36 to 420 s each on 8 vCPUs (AMD EPYC).", "r²SCAN+rVV10 single point, 2 runs (130 atoms): 235 to 248 s each on 8 vCPUs (AMD EPYC).", "rev-vdW-DF2 and RPBE single points (130 atoms): 61 s on 8 vCPUs (AMD EPYC).", "HSE06 single point (130 atoms): 14 s on one H200.", "ωB97M-V single point (130 atoms): 19 s on one H200."]}